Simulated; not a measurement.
{"formula": "C6H16Br6N4O4Re", "space_group": "P-1", "property": "band gap", "method": {"name": "HSE06, without phonons or spin–orbit coupling", "program": "dft", "known_error": "In our one test on a magnet of a 4d or 5d metal HSE06's gap was about 2 eV wider than the measured one, and in 44 magnetic insulators of 3d metals it missed by 0.7 eV on average."}, "notes": ["The least direct gap is taken within one spin.", "HSE06's band edges were sought on its k-mesh, at points where the ground state's bands lie at or near their edges, and where its own levels pointed to a narrower gap. So a place that symmetry doesn't fix is usually taken from those bands, and is only rough.", "Excitations within a partly filled d shell can absorb light far below this gap.", "Spin–orbit coupling, which is left out, may change this gap.", "Coordinates of k are in the reciprocal axes of the conventional cell.", "The remaining notes are on the crystal's structure and ground state.", "The magnetic orders were compared without spin–orbit coupling, which is strong on Re, and can change which is lowest.", "r²SCAN+rVV10 can choose the wrong magnetic order, or give one to a crystal that really has none."], "caution": "The crystal's structure or ground state is in some doubt; see the notes after the results.", "values": {"band_gap_eV": 2.89, "gap_type": "between opposite spins", "valence_top_at": "near k = (0.19, −0.27, 0.51)", "conduction_bottom_at": "zone-boundary point k = (0.5, 0.5, −0.5)", "least_direct_gap_eV": 3.32, "least_direct_gap_at": "zone-boundary point k = (0.5, −0.5, 0)", "band_gap_with_spin_orbit_eV": null}, "structure": {"cell": {"a": 8.505, "b": 8.329, "c": 7.917, "alpha": 112.53, "beta": 110.8, "gamma": 95.59}, "sites": [["N", "2i", 0.3317, 0.6057, 0.559], ["N", "2i", 0.4654, 0.6654, 0.395], ["H", "2i", 0.1683, 0.5774, 0.8716], ["H", "2i", 0.1685, 0.7851, 0.5484], ["H", "2i", 0.2757, 0.4309, 0.8528], ["H", "2i", 0.3466, 0.1666, 0.8565], ["H", "2i", 0.2959, 0.5591, 0.6481], ["H", "2i", 0.3397, 0.8603, 0.3347], ["H", "2i", 0.522, 0.3162, 0.9662], ["H", "2i", 0.4508, 0.324, 0.6693], ["Re", "1a", 0, 0, 0], ["C", "2i", 0.2677, 0.7327, 0.5077], ["C", "2i", 0.3519, 0.7702, 0.4037], ["C", "2i", 0.4524, 0.5645, 0.4896], ["O", "2i", 0.2665, 0.5442, 0.844], ["O", "2i", 0.4043, 0.2723, 0.8553], ["Br", "2i", 0.0962, 0.1169, 0.3749], ["Br", "2i", 0.059, 0.3181, 0.0416], ["Br", "2i", 0.3096, 0.0012, 0.0488]], "relaxed_in": "r²SCAN+rVV10", "starting_structure": "a measured one from the Crystallography Open Database"}, "ground_state": {"method": "r²SCAN+rVV10", "program": "dft", "energy_above_hull_meV_per_atom": 142, "band_gap_eV": 1.9, "band_gap_with_spin_orbit_eV": 1.7, "magnetic_order": "ferromagnetic", "kind_of_order_is_decided_in_this_method": false}, "notes_on_the_results": {"notes": ["The valence top is in the majority spin, and the conduction bottom in the other.", "At their nearest, the two edges' k-points lie 0.28 Å⁻¹ apart.", "HSE06 with spin–orbit coupling isn't set up here for magnets. The change that the coupling makes in r²SCAN+rVV10 would leave a gap of 2.69 eV, but what it does to this partly filled shell there needn't hold in HSE06.", "The remaining notes are on the crystal's structure and ground state.", "The magnetic order is undecided, since the lowest states are too close to rank with confidence. The spins lie 7.9 Å or more apart and hardly couple, so they would be paramagnetic at all but the lowest temperatures.", "The gap depends on the order: in r²SCAN+rVV10 and on the same k-points, another state, with opposed spins and no net moment, has a gap that is 0.11 eV wider."]}, "run_times": {"this_property": ["HSE06 single point with band energies (37 atoms, 3×3×3 k-mesh, bands at 11 k-points, spin-polarised): 49 s on 32 vCPUs (AMD EPYC)."]}}